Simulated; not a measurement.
{"material": "amorphous Si₂₉S₇₁", "nominal_atomic_percent": {"S": 71.0, "Si": 29.0}, "how_its_cells_were_made": "A learned potential (a NEP) cooled 6 melts of about 100 atoms (starting temperature 1200 K) at 0.7 K/ps, under 0.3 GPa, and another, PET-MAD, annealed them. VASP, in r²SCAN+rVV10 without spin, then relaxed each glass's atoms and volume at 0 K. The melts were cooled under a load, which was chosen to bring six trial glasses near their measured densities. So fast a quench leaves more disorder than a real glass has, and the composition may really crystallise or unmix.", "cell": "Number 4 of 6. One cell's values scatter about the glass's.", "atoms_in_the_cell": {"S": 71, "Si": 29}, "structure": {"method": "A learned potential's quench, last relaxed in r²SCAN+rVV10 by our DFT code.", "cubic_cell_side_angstrom": 14.29, "positions_angstrom": {"S": [[3.4, 3.52, 4.9], [13.4, 0.34, 1.39], [8.46, 4.42, 11.61], [1.19, 3.62, 11.31], [4.55, 8.72, 11.54], [0.93, 4.42, 0.39], [6.85, 13.59, 1.38], [9.57, 4.22, 2.32], [9.66, 8.26, 5.61], [14.03, 12.59, 7.27], [9.15, 6.64, 13.95], [12.25, 0.99, 7.88], [0.97, 8.84, 8.06], [2.02, 9.99, 4.97], [11.29, 12.05, 2.7], [0.03, 11.27, 1.38], [12.62, 4.45, 9.65], [12.9, 9.62, 5.38], [10.67, 12.92, 5.83], [3.88, 7.35, 6.85], [3.39, 5.83, 13.16], [7.74, 7.33, 0.95], [12.99, 1.62, 12.35], [8.4, 4.7, 13.6], [12.8, 12.91, 10.51], [6.69, 1.94, 5.11], [5.98, 7.16, 14.17], [3.08, 6.32, 2.54], [13.94, 10.23, 12.33], [0.78, 6.78, 5.5], [9.51, 5.13, 8.18], [4.35, 10.76, 7.6], [4.36, 1.03, 7.53], [12.11, 5.49, 14.28], [6.58, 1.87, 13.59], [7.92, 9.5, 11.97], [5.5, 12.12, 11.23], [7.49, 8.16, 8.47], [6.83, 1.38, 1.24], [4.24, 3.51, 1.48], [0.9, 0.7, 9.77], [0.35, 7.94, 0.76], [7.49, 1.75, 8.89], [4.47, 1.63, 13.19], [9.84, 0.98, 3.53], [5.43, 9.61, 4.76], [1.81, 5.31, 8.63], [11.7, 12.81, 13.61], [10.46, 1.84, 0.1], [4.46, 3.1, 10.3], [6.03, 10.61, 0.01], [2.97, 10.95, 13.63], [13.2, 0.24, 4.5], [12.6, 3.2, 2.64], [2.3, 11.26, 10.44], [7.54, 14.19, 7.92], [5.68, 13.01, 5.14], [8.61, 12.94, 0.59], [8.33, 13.02, 12.81], [10.44, 7.26, 10.44], [5.65, 4.38, 7.52], [11.63, 9.07, 0.27], [6.11, 5.11, 4.11], [10.69, 9.94, 8.19], [12.05, 6.76, 2.98], [7.91, 11.18, 6.83], [12.44, 6.89, 7.41], [4.39, 1.2, 11.25], [0.3, 6.71, 11.67], [7.14, 5.79, 10.7], [1.07, 13.52, 12.96]], "Si": [[13.67, 9.72, 0.08], [10.68, 2.38, 2.17], [5.88, 11.13, 6.17], [3.94, 10.75, 11.72], [1.82, 7.01, 7.35], [8.65, 6.63, 9.44], [0.29, 5.18, 10.17], [2.94, 5.05, 0.81], [12.53, 13.81, 6.38], [11.56, 4.95, 1.99], [12.61, 7.31, 0.99], [8.85, 9.31, 7.29], [6.13, 8.91, 12.99], [5.51, 2.51, 8.56], [12.13, 0.59, 13.98], [1.37, 11.5, 12.35], [5.45, 3.64, 5.52], [11.47, 8.65, 6.68], [0.51, 8.85, 5.96], [14.1, 0.01, 11.47], [3.76, 9.35, 6.08], [4.2, 4.66, 3.28], [13.6, 13.95, 8.84], [6.08, 0.36, 6.43], [11.28, 13.75, 3.97], [7.01, 11.37, 12.56], [12.69, 12.64, 1.2], [1.4, 5.18, 12.74], [11.29, 5.99, 8.95]]}}, "density": {"method": "The volume that VASP's r²SCAN+rVV10 gave after the learned potential's quench.", "known_error": "It was about 4% under the measured density in 32 chalcogenide glasses and films.", "g_per_cm3": 1.76}, "thermal_conductivity": {"method": "Calculated by the harmonic theory of Allen and Feldman, in r²SCAN+rVV10 without spin, by our plane-wave PAW DFT code. That relaxed the cell's atoms again at its volume, to 0.003 eV/Å, and found its force constants by perturbation theory, at 300 eV and Γ. They were interpolated to 4×4×4 wavevectors, with the long-ranged forces of the Born charges. A mode's diffusivity sums its couplings to the others by the heat flux, and we gave that sum's delta function a Gaussian's standard deviation of 0.8 meV, which is four spacings of the lower half of the modes. The modes have Bose–Einstein statistics, and the structure is frozen at every temperature. Anharmonicity, the long free paths of sound waves, any electrons' heat and a film's interfaces are left out.", "known_error": "It usually reads low, and it failed its check on changes. For about 35 chalcogenide glasses and films at room temperature, it gave a median of about 0.75 of the measured value, and 0.6 to 1.15 for eight in ten. Most bulk selenides read about 0.7, as did Ge₂Sb₂Te₅, the best-measured film, while one laboratory's films and two Te-rich glasses mostly read high. It followed the changes among bulk Ge–Ga–Se glasses, but among like tellurides it did worse than assuming none. Other temperatures are unchecked, and many such glasses soften or crystallise below 600 K.", "at_300_k_w_per_m_k": 0.247, "along_x_y_and_z_at_300_k_w_per_m_k": [0.226, 0.245, 0.27], "by_temperature_w_per_m_k": {"100 K": 0.173, "150 K": 0.204, "200 K": 0.224, "250 K": 0.238, "300 K": 0.247, "400 K": 0.258, "500 K": 0.264, "600 K": 0.267}}, "dielectric_response": {"method": "Perturbation theory in r²SCAN+rVV10 by our DFT code, on one shifted k-point, with the ions' part from the harmonic modes at Γ. One soft mode can dominate that part in a cell.", "known_error": "These weren't checked against measurements, and defect levels in a quenched cell's gap can inflate them. In 99 chalcogenide cells the electronic constant was a median 6% above that of a method in VASP, and the static one 9%.", "electronic_dielectric_constant": 3.47, "static_dielectric_constant": 4.37, "mean_born_charges_e": {"S": -0.95, "Si": 2.33}}, "run_times": ["r²SCAN+rVV10 relaxation, perturbation theory with a field and Allen–Feldman sums in our DFT code (100 atoms): 361 s on 16 vCPUs (AMD EPYC)."]}